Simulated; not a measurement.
{"formula": "RuTe2", "space_group": "Pnnm", "property": "point defect", "of": {"defect": "N on Te's site"}, "method": {"name": "HSE06 supercell at one k-point, with the atoms held where r²SCAN left them after a search in PBEsol, and corrected for its size", "program": "VASP 6.6.1, with our DFT code for the band gap and the permittivities, our DFT code for the step to the valence-band top, and pydefect 0.10.1 for the correction", "known_error": "Only two deep acceptors' levels were checked, which were 0.06 and 0.13 eV deeper than measured. Any check of this hybrid's levels against measurement, here or in the notes, used r²SCAN's step from the supercell's highest filled level to the valence-band top. None was repeated with the hybrid's own step, which is used here. That step is calculated in our DFT code, and is taken to be the same in VASP."}, "notes": ["Charges from +3 to −1 were calculated, in a supercell of 48 atoms whose images lie 10.7 Å apart. There, at one mean-value k-point, away from Γ, VASP relaxed 16 defect structures with PBEsol, and then, with r²SCAN, the best at each charge that the defect held. A relaxation stops, often at its first step in the second functional, once it is predicted to gain under 4 meV more in the first or 8 meV in the second, and that gain is counted. One that runs out of steps may have up to 50 meV left. The size correction (after Kumagai and Oba) uses a static permittivity of 19 to 28 by axis.", "Only the nearest neighbours are listed, so longer bonds may be left out."], "caution": "The crystal's structure or ground state is in some doubt; see the notes after the results.", "structure": {"cell": {"a": 5.334, "b": 6.441, "c": 4.039}, "sites": [["Ru", "2a", 0, 0, 0], ["Te", "4g", 0.2196, 0.3671, 0]], "relaxed_in": "r²SCAN", "starting_structure": "a measured one from the Crystallography Open Database"}, "values": {"host_band_gap_eV": 1.08, "stable_charges": [1, -1], "further_charges_may_be_stable": true, "transition_levels": [{"charges": "+1/-1", "above_valence_band_eV": null, "below_conduction_band_eV": null}]}, "ground_state": {"method": "r²SCAN", "program": "our DFT code", "energy_above_hull_meV_per_atom": 0, "magnetic_order": "none"}, "notes_on_the_results": {"notes": ["VASP then ran HSE06 on five of the defect's structures and on the perfect cell, with the atoms held. Those are the states that were stable in r²SCAN or might become so, and the hybrid hasn't tested any other charge. The valence-band top is the perfect cell's highest level, moved by HSE06's own step from its k-point to the true top, and the gap of 1.1 eV is HSE06's by our DFT code. These values leave out spin–orbit coupling, which narrows the ground state's gap by 0.06 eV. The step from the perfect cell's highest filled level to the valence-band top is 0.47 eV, by two HSE06 runs in our DFT code on r²SCAN's structures: the perfect supercell at its one k-point, and the crystal's own cell on a k-mesh. Having only one k-point shifts that level, usually downwards through the exact exchange, and counting the step from it cancels that error.", "As the Fermi level rises through the gap, the defect's charge goes from +1 to −1. A charge between +1 and −1 may be stable too.", "At a charge of −1, it has 1 Te at 2.16 Å and 3 Ru at 2.37 to 2.81 Å, where Te had 3 Ru at 2.65 Å and 1 Te at 2.90 Å, and lies 0.3 Å off the site. At a charge of +1, it has 2 Ru at 1.84 Å, where Te had 3 Ru at 2.65 Å and 1 Te at 2.90 Å (of which 1 Ru is now 3.45 Å away and 1 Te is now 3.21 Å away), and lies 0.8 Å off the site.", "With two or more holes, this defect may have a lower structure than the search found, since the atoms around it can then bond or move in more ways than were tried. So the values that this is likeliest to change aren't given, and the others are for the structures that were found.", "The remaining notes are on the crystal's structure and ground state.", "Without spin–orbit coupling, a narrow gap in r²SCAN of a compound of Sb, Te, Hg or Tl can be too wide as well as too narrow."]}, "run_times": {"this_property": ["Our DFT code, r²SCAN single point (6 atoms, 72 k-points): 5 s on 4 vCPUs (Intel Xeon 6975P-C).", "Our DFT code, HSE06 single point with band energies (6 atoms, 128 k-points, bands at 5 k-points): 91 s on 16 vCPUs (AMD EPYC).", "Our DFT code, r²SCAN single point with band energies (6 atoms, 180 k-points, bands at 4 k-points): 10 s on 4 vCPUs (Intel Xeon Platinum 8488C).", "Our DFT code, r²SCAN DFPT Γ-point phonons, permittivity and Born charges with their ground state (6 atoms, 160 k-points, further k-points of its own for the field's response): 82 s on 4 vCPUs (AMD EPYC 9R45).", "pydefect, finite-size charge corrections, 20 runs: 2 to 4 s each on 4 vCPUs, summing to 53 s.", "Our DFT code, HSE06 single point of the perfect supercell for the step to the valence-band top (48 atoms, 1 k-point): 35 s on 16 vCPUs (Intel Xeon).", "Our DFT code, HSE06 single point with band edges for the step to the valence-band top (6 atoms, 120 k-points): 10 s on 16 vCPUs (Intel Xeon).", "Its runs, timed or not, include those on the perfect crystal, and the semilocal search for the defect's structures."]}}